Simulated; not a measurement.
{"formula": "KY(TeO3)2", "space_group": "Pnma", "property": "relaxed structure and ground state", "method": {"name": "r²SCAN+D3", "program": "dft", "in_general": "The crystal is relaxed with density functional theory in a plane-wave PAW code, using r²SCAN+D3, with spin. That is r²SCAN, a meta-GGA functional, with the D3(BJ) correction for dispersion forces. DFT starts from a learned potential's guess (PET-MAD or PET-OMat) where that lies near the starting structure, and from the starting structure too where the guess goes far. A few collinear magnetic orders are tried wherever a moment survives, and the relaxation keeps the starting symmetry unless such an order lowers it. All this is at 0 K, for perfectly ordered crystals, without zero-point energy, spin–orbit coupling or a Hubbard U. D3 adds an attraction between pairs of atoms, whose strength goes by their elements and their numbers of neighbours. It is used with Becke–Johnson damping and without its three-body term. D4 has one, but its pair terms differ too, since they depend on charges and have other fitted numbers. In the binding between layers, chains or molecules, that difference outweighed the triples in about half of 38 crystals that we compared. For some elements the pairs' strength can change abruptly with the number of neighbours, which put steps of up to 75 meV per atom in the energies of their measured crystals as we scaled the cells. Such steps turned up with Cr, Mn, Fe, Co, Ni, Ge, Mo, Tc, Ru, Pd, In, Sn, W, Re, Tl and Pb, though seldom with some of them."}, "values": {"volume_Å3_per_atom": 17.01, "density_g_per_cm3": 4.68, "formation_energy_eV_per_atom": -2.073, "band_gap_eV": 3.33, "least_direct_gap_eV": 3.33, "magnetic_order": "none"}, "structure": {"cell": {"a": 13.473, "b": 6.011, "c": 8.4}, "sites": [["K", "4c", 0.1332, 0.25, 0.0089], ["Y", "4c", 0.4128, 0.25, 0.7831], ["Te", "4c", 0.1952, 0.25, 0.5042], ["Te", "4c", 0.417, 0.25, 0.2225], ["O", "4c", 0.332, 0.25, 0.5459], ["O", "4c", 0.4823, 0.25, 0.0256], ["O", "8d", 0.0144, 0.5128, 0.8126], ["O", "8d", 0.198, 0.0114, 0.3627]], "relaxed_in": "r²SCAN+D3", "starting_structure": "a measured one from the Crystallography Open Database", "before_relaxation": {"space_group": "Pnma", "cell": {"a": 13.563, "b": 5.991, "c": 8.56}, "sites": [["K", "4c", 0.1296, 0.25, 0.0043], ["Y", "4c", 0.409, 0.25, 0.7878], ["Te", "4c", 0.197, 0.25, 0.5042], ["Te", "4c", 0.4202, 0.25, 0.2213], ["O", "4c", 0.3311, 0.25, 0.5528], ["O", "4c", 0.4783, 0.25, 0.0248], ["O", "8d", 0.0104, 0.5127, 0.8066], ["O", "8d", 0.2007, 0.0116, 0.3676]]}}, "measured": ["Measured at 298 K: a = 13.563 Å, b = 5.991 Å and c = 8.560 Å (Kim et al., Inorganic Chemistry, 2014; COD 4341954). The relaxed volume is 2.2% smaller. In the measured cell, the relaxed fractional coordinates put every atom within 0.08 Å of its measured place."], "notes_on_the_results": {"notes": ["Relaxed KY(TeO₃)₂: space group Pnma, 40 atoms in the primitive cell, 17.01 Å³ per atom, 4.68 g/cm³", "Neighbours: K has 10 O at 2.79 to 3.41 Å [1 more O at 4.08 Å]. Y has 6 O (3 at 2.24 and 3 at 2.27 Å) [YO₆ octahedron, angles 87 to 94°]. Te1 and Te2 have 3 O at 1.86 to 1.88 Å [TeO₃ trigonal pyramid]. O1 and O3 have 1 Te at 1.86 to 1.88 Å, 1 Y at 2.24 to 2.27 Å and 2 K at 2.79 to 3.06 Å. O2 has 1 Te at 1.87 Å and 1 Y at 2.24 Å. O4 has 1 Te at 1.86 Å, 1 Y at 2.27 Å and 2 K at 3.03 and 3.41 Å. The shortest K–Te distance is 3.68 Å and K–Y 3.84 Å.", "Formation energy: −2.073 eV per atom, from bcc K (space group Im-3m), hcp Y (space group P6_3/mmc, ferromagnetic in r²SCAN+D3, unlike the real metal; the moments lower it by about 40 meV per atom), trigonal Te (space group P3_121) and O₂ molecules.", "Magnetism: no moments survive from a start with parallel spins.", "Band gap (r²SCAN+D3): 3.33 eV, direct, at Γ."]}, "run_times": {"this_calculation": ["The learned potential PET-MAD, first guess at the structure, which DFT may not use (40 atoms): 13 s on 4 vCPUs (AMD EPYC).", "r²SCAN+D3 single point, 2 runs (40 atoms): 11 s (18 k-points, spin-polarised) and 15 s (60 k-points) on 16 vCPUs (AMD EPYC).", "r²SCAN+D3 relaxation (40 atoms, 18 k-points, 8 steps): 19 s on 16 vCPUs (AMD EPYC).", "r²SCAN+D3 single point with band energies, 2 runs (40 atoms, 18 k-points): 14 s (bands at 7 k-points) and 25 s (bands at 80 k-points) on 16 vCPUs (AMD EPYC).", "s-dftd3, D3 dispersion energies at several volumes (40 atoms): 1 s on 4 vCPUs (Intel Xeon).", "Together these used 23 vCPU-minutes."]}}